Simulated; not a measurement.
{"formula": "Sr2CaAsN", "space_group": "Imma", "property": "band gap", "method": {"name": "HSE06, without phonons or spin–orbit coupling, but for the values that name the coupling", "program": "dft", "known_error": "In our tests on 150 semiconductors to which it gave 1 to 4 eV, HSE06 missed the measured gap by 0.3 eV on average, and was up to about 1 eV too narrow in ionic ones."}, "structure": {"cell": {"a": 7.134, "b": 9.409, "c": 7.241}, "sites": [["Sr", "8g", 0.25, 0.0302, 0.25], ["Ca", "4e", 0, 0.25, 0.9323], ["As", "4e", 0, 0.25, 0.516], ["N", "4a", 0, 0, 0]], "relaxed_in": "r²SCAN+rVV10", "starting_structure": "a calculated one, made by putting other elements into a structure from the Materials Project or the Crystallography Open Database and relaxing it with the learned potential PET-OMat"}, "values": {"band_gap_eV": 1.11, "gap_type": "direct", "valence_top_at": "Γ", "conduction_bottom_at": "Γ", "least_direct_gap_eV": 1.11, "band_gap_with_spin_orbit_eV": 1.11}, "ground_state": {"method": "r²SCAN+rVV10", "program": "dft", "energy_above_hull_meV_per_atom": 16, "band_gap_eV": 0.69, "magnetic_order": "none"}, "notes_on_the_results": {"notes": ["Spin–orbit coupling doesn't change the gap in r²SCAN on this structure, and so is taken not to change HSE06's."]}, "run_times": {"this_property": ["HSE06 single point (10 atoms, 4×4×4 k-mesh): 18 s on 16 vCPUs (AMD EPYC).", "r²SCAN single point, 2 runs (10 atoms): 4 s (48 k-points) and 9 s (192 k-points) on 4 vCPUs.", "r²SCAN single point with band energies (10 atoms, 108 k-points, bands at 95 k-points): 5 s on 16 vCPUs (AMD EPYC).", "r²SCAN single point with band energies (10 atoms, 108 k-points, bands at 4 k-points): 9 s on 4 vCPUs (Intel Xeon 6975P-C).", "r²SCAN+SOC single point with band energies (10 atoms, 4×4×4 k-mesh, with a search for the band edges over many further k-points): 12 s on 16 vCPUs (AMD EPYC).", "Together these used 11 vCPU-minutes.", "Of these, the runs added for a study of the band edges with spin–orbit coupling (methods run: r²SCAN, r²SCAN+SOC) used 6.0 vCPU-minutes.", "A calculation may also rest on runs that weren't added for it."]}}